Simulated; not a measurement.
{"material": "amorphous SiO₂/largely crystalline HfO₂ with an oxide layer of 75% Pr and 25% Ba", "family": "dipole layers between amorphous silica and largely crystalline hafnia", "design": {"dopant": "Ba", "codopant": "Pr", "share": 75}, "added_cations_1e14_per_cm2": {"Ba": 1.81, "Pr": 5.44}, "method": "Learned potentials made this structure. NEP89 quenched the two films, and PET-MAD relaxed them, and then, with every mass set to 25 u, melted the middle of the stack at 5000 K, held it at 3200 K for 4.5 ps, cooled it to 1400 K in 9 ps and then to 100 K, and relaxed it. r²SCAN in our DFT code at 500 eV (PAW, Γ point, dipole correction) then relaxed it for up to 12 steps, towards 0.12 eV/Å. Atoms tagged 0 stayed where the potentials put them, and those tagged 2 moved as one body. The undoped stacks' and crystalline oxides' values were calculated beforehand in our DFT code, with the same PAW files. A threshold shift is the vacuum step of a blank, which is the same stack with a layer of HfO₂, less this stack's. The learned potential is poor for open 4f shells, so it melted La in place of Pr, and only the DFT relaxation tells the two apart. There Pr is trivalent, with its 4f electrons held in the core, so their levels are left out of the gap.", "check_against_measurements": "This method missed its check: for six elements, differences between mean shifts were 0.32 V off, where 0.25 was allowed and predicting no change gives 0.44. That supports a large change's direction, and not its size. The other quantities are unchecked. No measured shift was compared for Ba. No measured shift was compared for Pr.", "limits": "There is no silicon channel, gate metal or fixed charge, and the layer was put at the interface by hand. The potentials have no explicit long-range electrostatics. PET-MAD's energies favour large dipoles more than r²SCAN's do, so it probably exaggerates differences between layers. The slab's free faces can set its gap. The melt's height is fixed by an assumed volume for each oxide, which the added thickness mostly repeats.", "note": "This is one small glass. Its step scatters from glass to glass by 0.6 to 1.2 V, depending on the layer, so only the mean of many is a prediction. A state's shares are as our DFT code divides it among the atoms, and another division would give other shares.", "caution": "Some of these results are doubtful; see the notes after them.", "zero_of_the_shifts": "The blank only adds HfO₂ to HfO₂, which should shift nothing, yet its vacuum step lies 0.26 ± 0.05 V from that of the stack with no layer, for an unknown cause. So the zero of these shifts is unsure by about that much, and those from the blank were mostly more negative than the measured ones.", "threshold_shift_of_all_cells_V": {"mean": -0.905, "standard_error": 0.081, "cells": 128, "mean_from_the_stack_with_no_layer": -0.641}, "r2SCAN": {"vacuum_step_hafnia_less_silica_eV": -0.705, "slab_gap_eV": 4.325, "highest_filled_state_shares": {"O": 0.95, "Si": 0.01, "Hf": 0.04, "Pr": 0.01, "Ba": 0.0}, "lowest_empty_state_shares": {"O": 0.59, "Si": 0.1, "Hf": 0.08, "Pr": 0.16, "Ba": 0.07}, "threshold_shift_V": -0.664, "largest_force_left_eV_per_angstrom": 1.45, "dopants": {"Ba": {"effective_coordination_number": 4.48, "oxygen_bond_angstrom": 2.668, "share_of_its_oxygens_on_Si": 0.33, "share_of_its_oxygens_on_Hf": 0.44}, "Pr": {"effective_coordination_number": 6.04, "oxygen_bond_angstrom": 2.434, "share_of_its_oxygens_on_Si": 0.52, "share_of_its_oxygens_on_Hf": 0.44}}, "Si_O_Si_bridges": 42, "oxygens_on_one_Si": 12, "O_O_bonds": 0}, "structure_from_the_learned_potentials": {"cell_angstrom": [10.5, 10.5, 29.0], "elements": "O O Si O O O O Si Si O O Si O O O Si O O Si Si Si O O Si O O O Si O O Si Si O O O O O Si Si O O O Si Si O O Si O O Si O O O O O O O O O Si O Si Si O O O O Si Si O O Si Hf O O O Hf Hf O O O Hf O Hf O Hf Hf O O Hf Hf O O O O Hf O O O O Hf Hf O Hf Hf O O O O O O O O O Hf Hf Hf Hf O O O O O Hf O O Hf O O O O Hf O O O Hf Hf O O O Hf O O O O Pr Pr Pr O O O Pr O O Pr O Ba Pr O O O O Ba", "tags": "1000101110101100011011011111001100111011010100010001010111100101000010001122121211112122222221222112121221121122111212221221111111121222112212211111111111111111111", "positions_angstrom": [[9.951, 3.24, 9.672], [0.514, 7.755, 7.87], [7.578, 5.099, 5.909], [5.448, 2.96, 7.263], [10.044, 1.854, 13.633], [6.96, 9.418, 5.692], [3.788, 7.481, 11.027], [9.058, 4.518, 10.208], [2.617, 0.562, 9.254], [1.35, 4.02, 5.324], [10.324, 8.876, 14.146], [0.034, 3.964, 6.309], [1.301, 1.478, 9.275], [3.884, 0.87, 13.211], [3.249, 5.728, 5.555], [6.077, 6.374, 8.163], [7.47, 6.648, 5.335], [9.712, 5.864, 9.493], [10.24, 1.663, 9.64], [3.808, 7.034, 6.319], [6.195, 3.286, 10.384], [7.52, 4.028, 9.792], [5.039, 7.69, 5.49], [6.244, 3.427, 16.263], [2.445, 5.305, 12.0], [9.077, 8.228, 11.889], [6.2, 1.632, 10.271], [5.304, 7.922, 10.586], [6.71, 7.757, 7.596], [0.316, 5.029, 7.5], [6.434, 0.12, 9.638], [2.665, 0.626, 12.243], [4.504, 6.445, 7.693], [2.979, 3.756, 7.396], [10.155, 1.915, 16.322], [3.06, 0.171, 10.756], [9.09, 4.636, 11.817], [4.164, 3.02, 8.22], [10.377, 7.882, 12.843], [6.947, 4.913, 16.514], [4.05, 3.232, 5.072], [1.819, 6.306, 9.569], [5.555, 2.891, 5.657], [0.339, 1.203, 12.451], [9.461, 0.794, 8.503], [3.743, 1.508, 8.628], [9.966, 0.881, 6.973], [5.316, 9.393, 9.824], [0.534, 10.145, 6.661], [2.902, 4.169, 5.805], [2.411, 9.718, 8.4], [5.991, 6.654, 9.77], [6.595, 4.036, 5.145], [6.024, 3.796, 11.924], [0.008, 2.388, 6.697], [9.969, 1.033, 11.104], [6.349, 8.15, 11.869], [1.288, 10.374, 12.697], [1.767, 2.122, 12.137], [0.559, 6.25, 8.511], [9.084, 4.483, 5.743], [7.737, 9.158, 11.916], [1.488, 8.949, 7.314], [4.784, 3.716, 9.585], [8.576, 0.774, 6.163], [6.12, 1.372, 5.482], [6.996, 5.216, 7.444], [7.029, 0.372, 6.418], [2.314, 6.662, 11.125], [2.605, 8.134, 6.429], [6.599, 0.377, 8.042], [6.583, 7.89, 5.971], [1.658, 5.574, 18.556], [2.982, 8.954, 20.285], [6.488, 5.506, 23.92], [1.569, 0.258, 22.114], [4.166, 3.663, 19.752], [2.68, 9.005, 22.396], [8.386, 0.316, 18.278], [9.346, 3.756, 21.915], [5.4, 6.42, 14.358], [9.182, 3.52, 16.605], [0.492, 7.233, 18.358], [9.671, 3.741, 19.833], [4.045, 2.008, 23.884], [7.047, 5.673, 18.488], [0.093, 0.255, 23.501], [4.099, 0.259, 21.92], [9.294, 2.008, 23.875], [2.683, 2.008, 22.405], [7.93, 5.505, 22.392], [9.292, 5.511, 23.871], [6.489, 9.001, 23.92], [2.62, 3.97, 14.628], [1.236, 2.006, 23.928], [5.344, 0.252, 23.505], [4.096, 3.755, 21.921], [8.225, 8.944, 20.17], [0.166, 2.007, 19.532], [6.815, 3.754, 22.113], [4.413, 7.266, 19.774], [5.343, 7.253, 23.498], [1.633, 6.047, 16.344], [5.344, 3.754, 23.506], [7.931, 2.005, 22.398], [8.123, 3.709, 18.454], [2.954, 5.481, 20.264], [1.566, 3.756, 22.115], [5.495, 2.034, 19.971], [5.497, 8.982, 19.93], [9.343, 7.255, 21.909], [6.816, 0.254, 22.111], [8.208, 5.612, 20.222], [0.26, 5.452, 20.113], [9.601, 0.358, 19.864], [0.091, 3.756, 23.504], [7.034, 9.027, 18.331], [2.68, 5.508, 22.398], [1.235, 5.508, 23.922], [9.347, 0.26, 21.913], [5.83, 7.283, 18.106], [4.094, 7.253, 21.914], [6.488, 2.002, 23.924], [4.313, 0.206, 19.757], [8.183, 1.971, 20.307], [3.099, 4.203, 18.038], [1.77, 8.937, 18.455], [3.002, 2.031, 20.206], [0.62, 9.431, 16.866], [3.061, 7.258, 18.26], [5.498, 3.575, 14.855], [0.091, 7.255, 23.496], [5.474, 5.34, 19.704], [1.562, 7.256, 22.104], [4.046, 9.004, 23.87], [7.93, 9.005, 22.39], [6.938, 1.835, 18.6], [3.07, 10.462, 18.186], [6.814, 7.255, 22.103], [1.237, 9.003, 23.92], [9.606, 7.293, 19.839], [9.295, 9.006, 23.866], [4.044, 5.508, 23.876], [7.428, 2.283, 16.332], [0.287, 9.23, 19.826], [10.281, 7.324, 16.05], [7.152, 5.247, 13.592], [9.128, 0.082, 15.348], [7.619, 9.951, 13.308], [9.145, 4.525, 14.94], [0.116, 4.238, 17.885], [3.889, 3.392, 12.916], [8.414, 7.188, 18.155], [10.154, 6.486, 13.648], [3.777, 5.496, 15.905], [7.463, 9.144, 16.324], [5.577, 9.084, 14.556], [0.446, 4.34, 13.369], [1.202, 7.655, 11.861], [5.807, 0.203, 18.176], [5.441, 3.123, 17.643], [7.664, 10.01, 10.522], [1.946, 2.006, 17.254]]}, "structure_after_r2SCAN": {"cell_angstrom": [10.5, 10.5, 29.0], "elements": "O O Si O O O O Si Si O O Si O O O Si O O Si Si Si O O Si O O O Si O O Si Si O O O O O Si Si O O O Si Si O O Si O O Si O O O O O O O O O Si O Si Si O O O O Si Si O O Si Hf O O O Hf Hf O O O Hf O Hf O Hf Hf O O Hf Hf O O O O Hf O O O O Hf Hf O Hf Hf O O O O O O O O O Hf Hf Hf Hf O O O O O Hf O O Hf O O O O Hf O O O Hf Hf O O O Hf O O O O Pr Pr Pr O O O Pr O O Pr O Ba Pr O O O O Ba", "tags": "1000101110101100011011011111001100111011010100010001010111100101000010001122121211112122222221222112121221121122111212221221111111121222112212211111111111111111111", "positions_angstrom": [[10.05, 3.324, 9.347], [0.514, 7.755, 7.87], [7.578, 5.099, 5.909], [5.448, 2.96, 7.263], [10.2, 2.575, 13.585], [6.96, 9.418, 5.692], [3.803, 7.488, 10.969], [9.12, 4.475, 10.054], [2.606, 0.548, 9.272], [1.35, 4.02, 5.324], [10.574, 8.49, 13.96], [0.034, 3.964, 6.309], [1.286, 1.445, 9.286], [3.581, 0.665, 13.331], [3.249, 5.728, 5.555], [6.077, 6.374, 8.163], [7.47, 6.648, 5.335], [9.714, 5.91, 9.462], [10.229, 1.749, 9.577], [3.808, 7.034, 6.319], [6.296, 3.285, 10.25], [7.604, 3.94, 9.572], [5.039, 7.69, 5.49], [6.43, 2.783, 15.704], [2.799, 5.104, 11.755], [9.258, 8.415, 11.526], [6.129, 1.629, 10.242], [5.336, 7.919, 10.554], [6.71, 7.757, 7.596], [0.316, 5.029, 7.5], [6.404, 0.127, 9.616], [2.404, 0.587, 12.262], [4.504, 6.445, 7.693], [2.979, 3.756, 7.396], [10.651, 1.251, 15.914], [2.913, 0.071, 10.802], [9.19, 4.423, 11.637], [4.164, 3.02, 8.22], [10.243, 7.678, 12.607], [6.977, 4.308, 15.98], [4.05, 3.232, 5.072], [1.891, 6.24, 9.466], [5.555, 2.891, 5.657], [0.25, 1.66, 12.423], [9.461, 0.794, 8.503], [3.743, 1.508, 8.628], [9.966, 0.881, 6.973], [5.294, 9.398, 9.805], [0.534, 10.145, 6.661], [2.902, 4.169, 5.805], [2.411, 9.718, 8.4], [6.001, 6.634, 9.759], [6.595, 4.036, 5.145], [6.227, 3.798, 11.766], [0.008, 2.388, 6.697], [9.807, 1.43, 11.119], [6.446, 8.165, 11.764], [0.897, 10.652, 12.79], [1.805, 2.178, 11.944], [0.559, 6.25, 8.511], [9.084, 4.483, 5.743], [7.831, 9.17, 11.78], [1.488, 8.949, 7.314], [4.817, 3.722, 9.561], [8.576, 0.774, 6.163], [6.12, 1.372, 5.482], [6.996, 5.216, 7.444], [7.029, 0.372, 6.418], [2.459, 6.483, 10.999], [2.605, 8.134, 6.429], [6.599, 0.377, 8.042], [6.583, 7.89, 5.971], [1.917, 4.79, 18.126], [3.231, 8.192, 19.638], [6.752, 4.75, 23.309], [1.832, -0.498, 21.503], [4.418, 2.877, 19.098], [2.944, 8.249, 21.785], [8.652, -0.375, 17.665], [9.609, 3.0, 21.304], [5.586, 6.125, 14.074], [9.608, 2.859, 15.98], [0.795, 6.455, 17.77], [9.936, 2.988, 19.243], [4.309, 1.252, 23.273], [7.3, 4.92, 17.935], [0.357, -0.501, 22.89], [4.362, -0.497, 21.309], [9.558, 1.252, 23.264], [2.946, 1.252, 21.794], [8.193, 4.749, 21.781], [9.556, 4.755, 23.26], [6.753, 8.245, 23.309], [2.848, 3.543, 14.295], [1.5, 1.25, 23.317], [5.608, -0.504, 22.894], [4.36, 2.999, 21.31], [8.491, 8.219, 19.581], [0.45, 1.284, 19.112], [7.079, 2.997, 21.502], [4.66, 6.542, 19.163], [5.607, 6.497, 22.887], [1.711, 5.887, 15.05], [5.607, 2.998, 22.895], [8.195, 1.249, 21.787], [8.439, 2.978, 17.772], [3.215, 4.721, 19.678], [1.83, 3.0, 21.504], [5.765, 1.271, 19.368], [5.734, 8.276, 19.351], [9.607, 6.499, 21.298], [7.08, -0.502, 21.5], [8.483, 4.816, 19.638], [0.543, 4.721, 19.634], [9.923, -0.377, 19.251], [0.355, 3.0, 22.892], [7.298, 8.282, 17.845], [2.943, 4.752, 21.787], [1.499, 4.752, 23.311], [9.611, -0.496, 21.302], [6.091, 6.568, 17.584], [4.358, 6.497, 21.303], [6.752, 1.246, 23.313], [4.543, -0.506, 19.114], [8.444, 1.233, 19.684], [3.333, 3.5, 17.394], [1.992, 8.227, 17.865], [3.283, 1.27, 19.6], [0.608, 8.912, 16.612], [3.312, 6.452, 17.596], [5.558, 2.928, 14.391], [0.354, 6.499, 22.884], [5.704, 4.576, 19.098], [1.826, 6.5, 21.492], [4.31, 8.248, 23.259], [8.193, 8.248, 21.779], [7.218, 1.121, 18.012], [3.34, 9.721, 17.505], [7.077, 6.499, 21.492], [1.501, 8.246, 23.309], [9.91, 6.547, 19.281], [9.559, 8.25, 23.255], [4.308, 4.752, 23.265], [7.74, 1.737, 15.646], [0.556, 8.434, 19.336], [10.117, 6.834, 15.682], [7.566, 4.987, 13.382], [9.333, -0.461, 15.184], [7.782, 9.834, 13.229], [9.516, 4.578, 14.996], [0.423, 3.567, 17.37], [4.108, 3.115, 12.512], [8.667, 6.438, 17.666], [9.411, 6.414, 13.251], [3.979, 5.197, 15.432], [7.865, 8.266, 15.873], [5.737, 8.64, 14.435], [0.916, 4.725, 13.368], [1.174, 7.134, 11.889], [6.086, -0.534, 17.534], [5.704, 2.334, 17.101], [7.67, 10.088, 10.454], [2.672, 1.302, 15.893]]}, "notes_on_the_results": {"known_limit": "Where our DFT code holds a lanthanide's 4f shell in the core, it uses pslibrary's PAW files with an added f projector. That projector was set by agreement with VASP, so a repeat in VASP isn't wholly independent. "}, "run_times": ["melt and quench of 2 cells with the learned potential PET-MAD, 64 runs (163 atoms): 4,009 to 5,451 s each on 4 vCPUs (AMD EPYC).", "r²SCAN relaxation in our DFT code, 128 runs (163 atoms): 138 to 1,197 s each on 16 vCPUs (AMD EPYC, Intel Xeon).", "HSE06 single point in our DFT code, 4 runs (163 atoms): 580 to 788 s each on 16 vCPUs (AMD EPYC)."]}